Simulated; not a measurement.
{"property": "binding of a point defect to a dislocation", "host": "BAs", "host_structure": "zinc-blende", "dislocation": "90° Shockley partial", "burgers_vector": "1/6⟨112⟩, 1.95 Å long", "line": "⟨110⟩", "glide_plane": "{111}", "core": "B core", "form": "glide set, with the double-period reconstruction", "defect": "interstitial Ni", "series": ["Interstitials at the 90° Shockley partial (B core; double period) in BAs, by defect", "Interstitial Ni at the dislocations of BAs, by dislocation"], "definition": "The defect's energy in the perfect crystal less that at its best place found at the core, each over the same cell without it, so that a positive value means attraction. The defect is defined by the atoms added and removed, and may take any shape. The main value has the Fermi level at the middle of each method's own gap, and on each side the charge that HSE06 makes stable there, among those found. The cores' own bands keep their filling.", "cell": "A periodic cell of 576 atoms, 13.5 Å long along the line, has two straight dislocations of opposite sign, joined by a ribbon of intrinsic stacking fault. Each lies 17 Å from the nearest other, and the cell was strained to cancel its mean stress, except along the line. The two cores are chemically unlike, and can carry opposite charges, which shifts each one's electrostatic potential. One dislocation takes the defect.", "method": "Plane-wave PAW DFT in our DFT code, at 0 K, with no vibrations or spin–orbit coupling. Every run has a cutoff of 330 eV (the middle of its fade, and below the program's default for many elements), with our DFT code's larger frozen core for As, and Gaussian smearing of 0.01 eV. r²SCAN relaxed the structures, at its own lattice. The values in HSE06 and a dielectric-dependent r²SCAN hybrid (10.7% exact exchange, which is 1/ε∞ in r²SCAN) are single points on those. Each supercell's energy follows our DFT code's search for lower electronic states, magnetic ones included. The reference is a perfect supercell of 576 atoms with the same length along the line. Forces are under 0.02 eV/Å, at the k-point (¼, ¼, ¼). Charged cells have Kumagai and Oba's correction, with r²SCAN's static permittivity (a mean of 9.4), and the two cells are aligned by the potential at the atoms farthest from the cores. A charge counts only where our own test finds its carriers bound to the defect, and not spread through the cell or along a core. A carrier that only a hybrid's own relaxation would trap is missed.", "search": "At the core the learned potential PET-OMat made 96 relaxations, from unlike hollows and other places and from random leaps. At each charge of the main search another learned potential relaxed 76 starts. In 144 more in all, the interstitial had changed places with a near atom. DFT relaxed 14 structures: the lowest of those, and at other charges its own lowest and some with a bond opened. The perfect crystal was searched likewise, with 4 in DFT.", "known_errors": "This kind of calculation missed its small check against measurements. In Si, r²SCAN binds neutral O 44% and neutral B 90% more strongly than measured, and neutral Au 53% more weakly, though measurements average over sites. A weaker check of sites, mostly against images of nitride alloys, passed with 9 of 10: in eight cases in GaN, AlN and diamond (four from one experiment) r²SCAN puts the solute on the observed side of the core, as its size alone would, and in GaN it picks the dislocation that gathers more Al, but not the one that gathers more Mg. Binding energies in other hosts, and the charge levels, are unchecked. In 15 repeats, a cell with 1.8 times the atoms changed r²SCAN's binding by 0.025 eV (3%) on average, and by up to 0.08 eV (20%) for a charged dopant in GaAs. In 5, a longer line changed it by 0.016 eV (1%) on average. In 29 random cases, two searches from different seeds, one twice as wide and neither with exchanges of atoms, gave main values within 0.05 eV in 25. For a vacancy and an interstitial in SiC they differed by 0.6 and 0.7 eV (19 and 66%). In 6 cases the energy at some charge differed by over 0.1 eV, so the other charges and the levels are less sure. On 67 bindings in 14 semiconductors, r²SCAN in VASP differed by 0.024 eV (2%) on average, and at most by 0.18 eV (43%), for Cu in InP. That leaves out five in which VASP ended in another spin state, and those in which it gave no value. In 58 tests of r²SCAN, PBEsol and RPBE on small cells, these settings gave forces within 0.5% of those at 600 eV with the default cores.", "doubts": ["Some of these results are doubtful; see the notes after them."], "charge": {"at_the_core": 0, "in_the_perfect_crystal": 0}, "binding_energy_eV": {"r²SCAN": 1.38, "HSE06": 1.21, "dielectric-dependent r²SCAN hybrid": 1.34}, "by_charge": {"+2": {"r²SCAN at the core": "2 B + 3 As at 1.91–2.36 Å, 0.0 μB, but not stable while the clean core is neutral, so the core itself may hold these carriers", "r²SCAN in the perfect crystal": "not calculated"}, "+1": {"r²SCAN at the core": "2 B + 2 As at 1.88–2.34 Å, 1.0 μB", "r²SCAN in the perfect crystal": "4 B + 6 As at 2.11–2.48 Å, 1.0 μB, and metastable, as freeing carriers to a band gains 0.11 eV"}, "0": {"r²SCAN at the core": "2 B + 2 As at 1.86–2.27 Å, 0.0 μB", "r²SCAN in the perfect crystal": "4 B + 6 As at 2.11–2.46 Å, 0.0 μB", "binding_eV": {"r²SCAN": 1.38, "HSE06": 1.21}}, "−2": {"r²SCAN at the core": "changes the other dislocation's bonds, probably by passing carriers to it", "r²SCAN in the perfect crystal": "leaves electrons in a band"}}, "charge_levels": {"about": "Transitions between the charges that count, in eV above the perfect crystal's valence edge, so with no shallow, hydrogen-like ones. HSE06 has only the charges that r²SCAN makes stable, or nearly so, in or near its gap, at the core or in the crystal. The core's are given only within the window in which the clean core stays neutral, as judged by the clean array's bands and by opening a bond to trap two carriers.", "r²SCAN": {"crystal's_gap": 1.4, "in_the_perfect_crystal": "none found", "window": [0.11, 0.54], "at_the_core": {"+1/0": 0.47}, "binding_eV_with_the_Fermi_level_at_the_window's_ends": [1.74, 1.38]}, "HSE06": {"crystal's_gap": 1.84, "in_the_perfect_crystal": {"+1/0": 0.25}, "window": [0.13, 0.98], "at_the_core": {"+1/0": 0.82}, "binding_eV_with_the_Fermi_level_at_the_window's_ends": [1.79, 1.21]}}, "by_place": {"about": "r²SCAN's binding at each unlike place that it relaxed, with the charge 0 there and in the perfect crystal.", "columns": ["x from the core's middle (Å)", "y", "the clean site's volume (% over the crystal's)", "nearest atoms", "binding (eV)"], "rows": [[-0.7, 0.1, 1.6, "2 B + 2 As at 1.86–2.27 Å", 1.38], [-1.0, -1.6, 2.2, "3 B + 2 As at 1.89–2.24 Å", 1.16], [-0.2, -1.6, 4.0, "3 B + 3 As at 1.96–2.33 Å", 1.11], [0.7, 0.1, 1.1, "2 B + 2 As at 1.85–2.27 Å", 1.11], [1.9, -2.3, 5.3, "4 B + 3 As at 2.11–2.52 Å", 0.85]]}, "structures_in_r²SCAN": {"about": "Of the main states. Atoms are given in Å from the guest, with z along the line, and at the core y normal to {111}. The crystal's nearest neighbours are 2.07 Å apart. An interstitial's clean site is the six nearest atoms of the clean cell. A Löwdin charge depends on its basis, and suits only a comparison of the two places.", "clean_core": {"period_ang": 6.77, "in_6.77_ang_of_line": {"rings_of_3_4_5_or_7_atoms": {"5": 4, "7": 8}, "atoms_without_their_four_usual_neighbours": {"B bonded to 3 As and 1 B": 4}}, "shortest_and_longest_bonds_ang": {"B–As": [2.0, 2.22], "B–B": [1.79, 1.79]}, "least_and_greatest_bond_angle_deg": [91, 134]}, "at_the_core": {"ang_from_the_core's_middle": 0.7, "side": "level with its middle", "clean_site's_Voronoi_volume_percent_over_the_crystal's": 1.6, "nearest_atoms": "2 B + 2 As at 1.86–2.27 Å", "host_atoms_that_moved_over_0.3_bonds": 0, "Lowdin_charge_e": 0.68, "moment_added_to_the_cell_muB": 0.0, "guest's_Hirshfeld_moment_muB": -0.1, "atoms": ["Ni 0.00 0.00 0.00", "B 1.57 -0.09 -1.00", "B -1.74 -0.03 -1.41", "As 1.23 -0.79 1.72", "As 0.65 2.17 0.09", "As 0.17 -0.92 -2.14", "As -2.49 -0.76 0.37", "B -1.61 0.12 2.25", "B 0.01 0.09 3.04", "B -0.25 2.84 -1.60", "As -2.09 2.05 -1.50", "B 0.59 -2.91 -1.66", "B -0.25 2.88 1.81", "B 3.18 0.05 -1.34", "B 0.84 -2.83 1.84", "As -2.11 2.10 1.92", "B -2.34 -2.86 0.24"]}, "in_the_perfect_crystal": {"nearest_atoms": "4 B + 6 As at 2.11–2.46 Å", "host_atoms_that_moved_over_0.3_bonds": 0, "Lowdin_charge_e": 0.64, "moment_added_to_the_cell_muB": 0.0, "relaxation_volume_from_the_cell's_pressure_ang3": 8.0, "atoms": ["Ni 0.00 0.00 0.00", "B 1.00 -0.71 -1.72", "B -2.00 -0.71 0.01", "B 0.00 2.12 0.01", "B 1.00 -0.71 1.73", "As -1.00 -1.42 -1.73", "As 1.01 1.42 -1.73", "As -2.01 1.42 0.01", "As 2.01 -1.42 0.01", "As -1.00 -1.42 1.74", "As 1.01 1.42 1.74"]}}, "notes_on_the_results": {"doubts": ["In r²SCAN the clean cell would itself take up charge at that Fermi level, so the neutral line isn't the true reference there."]}, "run_times": ["r²SCAN relaxation of the host alone in the dipole's cell, with a search for lower electronic states, in our DFT code (576 atoms): 20 s on one H100.", "a search of a defect's sites and shapes, with the learned potential PET-OMat, 2 runs (576 atoms): 261 to 512 s each on 16 vCPUs (AMD EPYC 9755).", "r²SCAN relaxation of the defect in the dipole's cell, with a search for lower electronic states, in our DFT code, 14 runs (577 atoms): 35 to 63 s each on one H100.", "relaxations with a learned potential, and not DFT, 13 runs (577 atoms): 5 to 20 s each on one shared H100.", "r²SCAN relaxation of the host after the guest has left, in the dipole's cell, with a search for lower electronic states, in our DFT code (576 atoms): 23 s on one H100.", "HSE06 single point of the defect in the dipole's cell, with a search for lower electronic states, in our DFT code, 3 runs (577 atoms): 50 to 64 s each on one H100.", "HSE06 single point of the host alone in the dipole's cell, with a search for lower electronic states, in our DFT code (576 atoms): 34 s on one H100.", "r²SCAN relaxation of carriers that the clean core traps, in the dipole's cell, with a search for lower electronic states, in our DFT code, 2 runs (576 atoms): 23 to 40 s each on one H100.", "dielectric-dependent r²SCAN hybrid single point of the defect in the dipole's cell, with a search for lower electronic states, in our DFT code (577 atoms): 57 s on one H100.", "dielectric-dependent r²SCAN hybrid single point of the host alone in the dipole's cell, with a search for lower electronic states, in our DFT code (576 atoms): 42 s on one H100.", "r²SCAN relaxation of the host alone in the perfect supercell, with a search for lower electronic states, in our DFT code (576 atoms): 20 s on one H100.", "r²SCAN relaxation of the defect in the perfect supercell, with a search for lower electronic states, in our DFT code, 4 runs (577 atoms): 30 to 45 s each on one H100.", "HSE06 single point of the defect in the perfect supercell, with a search for lower electronic states, in our DFT code, 2 runs (577 atoms): 46 to 217 s each on one H100.", "HSE06 single point of the host alone in the perfect supercell, with a search for lower electronic states, in our DFT code (576 atoms): 38 s on one H100.", "dielectric-dependent r²SCAN hybrid single point of the defect in the perfect supercell, with a search for lower electronic states, in our DFT code (577 atoms): 61 s on one H100.", "dielectric-dependent r²SCAN hybrid single point of the host alone in the perfect supercell, with a search for lower electronic states, in our DFT code (576 atoms): 47 s on one H100."]}